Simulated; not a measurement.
{"formula": "Sr2Cu(SeO3)3", "space_group": "P-1", "property": "magnetic ground state among collinear orders", "method": {"name": "r²SCAN", "program": "dft", "known_error": "On insulators without a U in our tests, it told rightly whether a magnet has a net moment or is an antiferromagnet in 124 of 135, missed measured ordered moments by 0.4 μB on average, and gave an order to 9 of 22 that really have none. Its competing phases and elements may have used one too. Put on one zero, their energies agreed within 0.13 meV per atom in nine of ten, but about one magnetic run in fifty ended in another state."}, "notes": ["The moments are spins alone, and a site's is that within a sphere whose radius is about 0.4 of its atom's shortest bond.", "A label such as O3 counts that element's sites, in the structure's order.", "r²SCAN binds monovalent Cu in oxides too weakly against divalent Cu and the metal, by about 0.1 eV for each Cu atom in our test against measurement. So it makes Cu₂O unstable against CuO and Cu, though the real one is stable."], "caution": "Some of these results are doubtful; see the notes after them.", "values": {"magnetic_order": "antiferromagnetic", "kind_of_order_is_decided_in_this_method": true, "net_moment_μB_per_formula_unit": 0.0, "site_moments_μB": {"Cu": [0.68, -0.68], "O3": [0.06, -0.06], "O4": [0.07, -0.07], "O6": [0.05, -0.05], "O9": [0.06, -0.06]}, "list_of_orders": [{"order": "the ground state's order (spins opposed in none of the Cu–Cu pairs at 5.05 Å, all at 5.36 Å, none at 5.83 Å and none at 6.22 Å)", "energy_meV_per_magnetic_atom": -5.3}, {"order": "spins opposed in none of the Cu–Cu pairs at 5.05 Å, all at 5.36 Å, none at 5.83 Å and all at 6.22 Å", "energy_meV_per_magnetic_atom": -5.2}, {"order": "spins opposed in all of the Cu–Cu pairs at 5.05 Å, all at 5.36 Å, all at 5.83 Å and none at 6.22 Å", "energy_meV_per_magnetic_atom": -5.1}, {"order": "spins opposed in all of the Cu–Cu pairs at 5.05 Å, all at 5.36 Å, all at 5.83 Å and all at 6.22 Å", "energy_meV_per_magnetic_atom": -5.1}, {"order": "parallel spins", "energy_meV_per_magnetic_atom": 0}]}, "structure": {"cell": {"a": 7.206, "b": 7.774, "c": 8.646, "alpha": 102.58, "beta": 105.24, "gamma": 96.37}, "sites": [["Sr", "2i", 0.1223, 0.4858, 0.3066], ["Sr", "2i", 0.2594, 0.911, 0.1088], ["Cu", "2i", 0.4122, 0.6588, 0.7511], ["Se", "2i", 0.1328, 0.9183, 0.7031], ["Se", "2i", 0.2741, 0.3677, 0.912], ["Se", "2i", 0.3982, 0.2024, 0.5305], ["O", "2i", 0.0164, 0.1303, 0.183], ["O", "2i", 0.0309, 0.2945, 0.8529], ["O", "2i", 0.1598, 0.7025, 0.6157], ["O", "2i", 0.2717, 0.591, 0.9067], ["O", "2i", 0.3152, 0.399, 0.5597], ["O", "2i", 0.3331, 0.3794, 0.1194], ["O", "2i", 0.3469, 0.9937, 0.8559], ["O", "2i", 0.3764, 0.7525, 0.3337], ["O", "2i", 0.4422, 0.1847, 0.3431]], "relaxed_in": "r²SCAN", "starting_structure": "a calculated one from the Materials Project"}, "ground_state": {"method": "r²SCAN", "program": "dft", "energy_above_hull_meV_per_atom": 3}, "notes_on_the_results": {"notes": ["By their coarse meshes of k-points, the list's energies can be several meV off.", "Spins are parallel out to 5.05 Å, and opposed in all of the Cu–Cu pairs at 5.36 Å and in none at 5.83 Å. The spins form (0 1 −1) layers 1.2 to 5.2 Å apart, two up and two down.", "This is the lowest state found from 17 collinear starts. The list's distances and energies, per Cu, are from rougher runs with fewer k-points, on the structure relaxed from parallel spins. With the full k-points, and relaxed only where that promised a gain, this state lies 5.3 meV per Cu below parallel spins. Relaxing this order promised next to no gain, so its structure is the one to which the parallel start relaxed. The list leaves out further states, from −4.8 up.", "Without a U, the gap in r²SCAN of a compound with moments on an open d shell can be several times too narrow."]}}